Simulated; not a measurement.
{"formula": "Sr3ZnAl4O10", "space_group": "Pca2_1", "property": "refractive index and optical absorption", "method": {"name": "r²SCAN by independent particles, moved to HSE06's gap, without excitons, local fields, phonons or spin–orbit coupling", "program": "dft", "known_error": "In our tests on 54 crystals with direct gaps over 1.2 eV, it missed the refractive index measured below the gap by 3% on average, while Abbe numbers were about a quarter too high, and absorption near the edge was often only half the measured."}, "notes": ["The remaining notes are on the crystal's structure and ground state.", "The gap in r²SCAN is typically 20 to 30% too narrow, by our tests."], "values": {"refractive_index_at_long_wavelengths": 1.67, "electronic_permittivity": 2.8, "refractive_index_at_589_nm": 1.69, "refractive_index_at_589_nm_by_polarisation": {"along a": 1.7, "along b": 1.69, "along c": 1.68}, "birefringence_at_long_wavelengths": 0.01, "birefringence_at_589_nm": 0.011, "abbe_number": 55, "onset_of_direct_absorption_at_1_per_μm_eV": 5.57, "onset_above_band_gap_eV": 0.18, "onset_of_direct_absorption_at_10_per_μm_eV": 6.74, "direct_absorption_at_589_nm_per_μm": 0, "efficiency_of_an_ideal_solar_cell_0.5_μm_thick_by_direct_absorption_percent": 0.0}, "structure": {"cell": {"a": 17.035, "b": 5.26, "c": 11.099}, "sites": [["Sr", "4a", 0.0985, 0.1762, 0], ["Sr", "4a", 0.104, 0.1806, 0.352], ["Sr", "4a", 0.2066, 0.2064, 0.669], ["Zn", "4a", 0.0792, 0.6221, 0.5241], ["Al", "4a", 0.0259, 0.1249, 0.675], ["Al", "4a", 0.0753, 0.6122, 0.8161], ["Al", "4a", 0.1676, 0.7325, 0.1746], ["Al", "4a", 0.2474, 0.6785, 0.9237], ["O", "4a", 0.0035, 0.505, 0.916], ["O", "4a", 0.0625, 0.9789, 0.5449], ["O", "4a", 0.0663, 0.944, 0.7959], ["O", "4a", 0.0644, 0.4364, 0.6805], ["O", "4a", 0.0755, 0.8871, 0.178], ["O", "4a", 0.165, 0.4049, 0.1723], ["O", "4a", 0.1677, 0.501, 0.8651], ["O", "4a", 0.1798, 0.4742, 0.4803], ["O", "4a", 0.2136, 0.8722, 0.045], ["O", "4a", 0.2167, 0.8672, 0.3023]], "relaxed_in": "r²SCAN", "starting_structure": "a guess, made by putting other elements into another crystal's structure, and relaxing or resizing it with learned potentials"}, "ground_state": {"method": "r²SCAN", "program": "dft", "energy_above_hull_meV_per_atom": 0, "magnetic_order": "none"}, "notes_on_the_results": {"notes": ["Every transition is moved up by 1.12 eV, which makes the least direct gap 5.48 eV, as in HSE06. The band gap in HSE06 is 5.39 eV, and without phonons nothing is absorbed between the two.", "The transition across r²SCAN's least direct gap, at Γ, is weak: its Kane energy 2|p|²/m is 0.68 eV, as a mean over polarisations (0.00 along a, 0.00 along b and 2.1 along c). That is summed over the 2 transitions within about 0.03 eV of the lowest. The first transition at that point whose mean Kane energy is 1 eV or more lies 0.18 eV higher.", "Some polarisation reaches 1 per μm at 5.52 eV, and at 5.67 eV all of them do, a spread of 0.16 eV. By axis, it is first reached at 5.67 eV along a, 5.54 eV along b and 5.52 eV along c.", "Up to 12 eV, the mean ε₂, smoothed by 0.1 eV, has a peak of 3.2 at 10.5 eV.", "The onsets share the error of HSE06's gap. In our tests on crystals other than halides to which it gave 4 to 6 eV, HSE06 missed 14 measured band gaps by 0.4 eV on average, nearly always too narrow, and 28 edges of absorption by as much, either way."]}, "run_times": {"this_property": ["HSE06 single point with band energies (72 atoms, 6 k-points, bands at 6 k-points): 92 s on 32 vCPUs (Intel Xeon).", "r²SCAN single point with independent-particle optics (72 atoms, 16 k-points, 8-point k-mesh for the optics, 500 bands, k·p interpolation between the k-points): 1.9 min on 16 vCPUs (AMD EPYC).", "r²SCAN single point with independent-particle optics (72 atoms, 16 k-points, 1 k-point for the optics, 182 empty bands): 61 s on 16 vCPUs (AMD EPYC).", "Together these used 96 vCPU-minutes."]}}